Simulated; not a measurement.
{"formula": "BiAlO3", "space_group": "R3c", "property": "point defect", "of": {"defect": "N on O's site"}, "method": {"name": "r²SCAN supercell at one k-point, searched from several starting structures in PBEsol, corrected for its size, and set against HSE06's band edges", "program": "VASP 6.6.1, with our DFT code for the band edges and the permittivity, our DFT code for the search for higher spins, and pydefect 0.10.1 for the correction", "known_error": "Twenty-four acceptors' levels were 0.26 eV from measured ones on average, and mostly too deep; formation energies were 0.5 eV off for Schottky and Frenkel pairs, nearly all in halides, and a like calculation of neutral oxygen vacancies was 0.8 eV off."}, "notes": ["Charges from +3 to −1 were calculated, in a supercell of 80 atoms whose images lie 10.7 Å apart. There, at one mean-value k-point, away from Γ, VASP relaxed 16 defect structures with PBEsol, and then, with r²SCAN, the best at each charge that the defect held. A relaxation stops, often at its first step in the second functional, once it is predicted to gain under 4 meV more in the first or 8 meV in the second, and that gain is counted. One that runs out of steps may have up to 50 meV left. The size correction (after Kumagai and Oba) uses a static permittivity of 30 to 56 by axis.", "The remaining notes are on the crystal's structure and ground state.", "The measured crystal that matches it was made under high pressure, and may be only metastable at normal pressure.", "A real form can lie above another if it is made at high pressure or temperature. DFT can also misrank two forms, as r²SCAN puts rutile above anatase, and hcp Co above bcc.", "With spin–orbit coupling a gap in r²SCAN is usually too narrow, so it needn't be nearer the real one than the gap without."], "caution": "Some of these results are doubtful; see the notes after them.", "structure": {"cell": {"a": 5.373, "c": 13.358}, "sites": [["Bi", "6a", 0, 0, 0], ["Al", "6a", 0, 0, 0.2241], ["O", "18b", 0.1352, 0.3445, 0.295]], "relaxed_in": "r²SCAN", "starting_structure": "a measured one from the Crystallography Open Database"}, "values": {"host_band_gap_eV": 4.14, "stable_charges": null, "transition_levels": [{"charges": "+3/+1", "above_valence_band_eV": null, "below_conduction_band_eV": null}, {"charges": "+1/0", "above_valence_band_eV": null, "below_conduction_band_eV": null}, {"charges": "0/-1", "above_valence_band_eV": null, "below_conduction_band_eV": null}], "formation_energy_with_fermi_level_at_valence_band_top_eV": {"+3": null, "+2": null, "+1": null, "0": 3.79, "-1": 5.4}, "formation_energy_with_fermi_level_in_mid_gap_eV": 3.33, "growth_for_these_energies": {"favours_the_defect": "most", "chemical_potentials_from_elements_at_0_K_eV": {"N": -1.03, "O": -2.14}, "in_equilibrium_with": ["the phases into which the crystal would decompose, in its place", "elemental Bi", "N₂ gas at 1000 K and 1 bar", "solid Bi₂Al₄O₉ from the Materials Project"]}, "unpaired_electrons": {"+3": null, "+1": 0, "0": 1, "-1": 0}, "capture_of_a_carrier": {"charge_before": 0, "captures": "electron", "zero_phonon_line_eV": 2.53, "relaxation_energy_eV": 0.84, "mean_phonon_energy_meV": 54, "huang_rhys_factor": null, "classical_barrier_to_nonradiative_capture_eV": null, "emission_peak_if_radiative_eV": 1.69, "emission_width_at_300_K_eV": 0.57}}, "ground_state": {"method": "r²SCAN", "program": "our DFT code", "energy_above_hull_meV_per_atom": 53, "magnetic_order": "none"}, "notes_on_the_results": {"notes": ["Aligned by the mean electrostatic potential, HSE06's valence-band top lies 0.67 eV below r²SCAN's, and its conduction-band bottom 0.06 eV above r²SCAN's, whose gap is 3.41 eV with the supercell's settings. These values leave out spin–orbit coupling, which narrows the ground state's gap by 0.43 eV. Unless it is said below, a deep level stays put while those edges move, so its depth changes by that edge's shift.", "At a charge of −1, it has 2 Al at 1.92 to 1.98 Å and 2 Bi at 2.23 to 2.29 Å, where O had 2 Al at 1.87 to 1.98 Å and 2 Bi at 2.29 to 2.54 Å. At a charge of 0, with one unpaired electron and 57% of the atoms' spin on one N, it has 2 Al at 1.95 to 2.02 Å and 2 Bi at 2.29 to 2.44 Å, where O had 2 Al at 1.87 to 1.98 Å and 2 Bi at 2.29 to 2.54 Å. At a charge of +3, with two unpaired electrons and 79% of the atoms' spin on one N and one O, it has 1 O at 1.28 Å, 1 Al at 1.99 Å and 1 Bi at 2.65 Å, where O had 2 Al at 1.87 to 1.98 Å and 2 Bi at 2.29 to 2.54 Å (of which 1 Bi is now 3.04 Å away and 1 Al is now 2.39 Å away), and one O atom has moved 1.5 Å towards the defect's site.", "These energies put the crystal 53 meV per atom above its competing phases of other formulas, so it is taken as level with them, which narrows the chemical potentials' range or fixes them.", "Where a closed shell's last filled and first empty orbitals lay close in energy and were at least partly localised, our DFT code relaxed it in r²SCAN both without spin and as a triplet. For the charge of +3, where they lay 0.71 eV apart, the triplet was then relaxed in VASP too, and there it lies 0.13 eV lower than the closed shell, and so takes its place. So the spin at +3 is unsure in r²SCAN. No state with opposed spins and no net moment was sought.", "At a charge of 0 the defect can capture an electron from the conduction-band bottom, which frees 2.53 eV. The atoms then move, by 3.2 amu^½ Å in mass-weighted distance, and give 0.84 eV to phonons, so the emission peaks at 1.69 eV. Of that relaxation, 0.32 eV is the correction for the cell's size, mostly for the ions' polarisation beyond it. The motion and its forces are only those within the cell. By the forces that set off that motion, the phonons' mean energy is 54 meV. That makes the band 0.50 eV wide at half its height in the cold, and 0.57 eV at 300 K. The classical barrier to capture and the Huang–Rhys factor are too sensitive to the small forces that were left on the initial structure to be given. Any error in HSE06's gap passes into these energies. Stiff modes rule the phonons' mean energy, so a Huang–Rhys factor made from it would be a lower bound. In our tests in GaN, this method's emission peaks were 0.15 to 0.9 eV too low.", "This method gives each carrier all of its band edge's move from r²SCAN to HSE06, or none of it, though a carrier may really take a part. Carriers that several atoms near the defect share are given none, which may leave the calculated state too low at a charge of +3, +1 and 0. So the energy at a charge of +1 turns on that, and isn't settled.", "The closed shell at a charge of +1 came out unstable beside a stable open one, from whose structure it wasn't started. So a lower form or spin of it may have been missed, and its energy and levels aren't settled.", "These numbers aren't settled, and are only for information. With the Fermi level at the valence-band top, the formation energy came out at 2.93 eV at a charge of +1.", "N₂ and O₂ are taken as no richer than at 1000 K and 1 bar, and all else is at 0 K. No growth is in equilibrium with so unstable a crystal. Its own atoms' chemical potentials are on average 0.05 eV higher than those that are used, and one element's may be several times that, which would shift the formation energies, but not the levels.", "Its structure at a charge of +1 isn't described here, and may differ by bonds that are broken or made. No charge more positive than +3 was calculated, though it may reach one, so a level may be missing, and the formation energy too high. Each charge's spin was chosen in PBEsol, unless a triplet was run as above, and at a k-point that splits degenerate levels, so a higher one may be the true one. Only the nearest neighbours are listed, so longer bonds may be left out. In such a compound of Bi, HSE06's gap may be too wide as well as too narrow, and the levels' depths err with it. The edges' error also passes into the formation energies of charged states, and of those with a shallow or localised carrier.", "With two or more holes, this defect may have a lower structure than the search found, since the atoms around it can then bond or move in more ways than were tried. So the values that this is likeliest to change aren't given, and the others are for the structures that were found.", "The remaining notes are on the crystal's structure and ground state.", "Another structure of this formula, one built by analogy with a form of BiGaO₃, in space group Pcca, lies 7 meV per atom below the crystal.", "Without spin–orbit coupling, a wide gap in r²SCAN of an oxide of Bi is typically within about 10% of the measured edge of absorption."]}, "run_times": {"this_property": ["Our DFT code, r²SCAN single point (10 atoms, 108 k-points): 6 s on 4 vCPUs (AMD EPYC).", "Our DFT code, HSE06 single point with band energies (10 atoms, 4×4×4 k-mesh, bands at 1 k-point): 13 s on 16 vCPUs (AMD EPYC).", "Our DFT code, r²SCAN single point with band energies (10 atoms, 196 k-points, bands at 4 k-points): 8 s on 4 vCPUs (AMD EPYC).", "Our DFT code, r²SCAN DFPT Γ-point phonons, permittivity and Born charges with their ground state (10 atoms, 108 k-points, further k-points of its own for the field's response): 13 s on 16 vCPUs (AMD EPYC).", "pydefect, finite-size charge corrections, 28 runs: 1 to 4 s each on 4 vCPUs, summing to 69 s.", "Our DFT code, r²SCAN relaxation of a supercell's atoms, to compare its spins, 2 runs (80 atoms, 1 k-point): 2.3 min (3 steps) and 8.2 min (spin-polarised, 6 steps) on 4 vCPUs (Intel Xeon).", "Its runs, timed or not, include those on the perfect crystal, and any on an element, but not those behind its hull of competing phases."]}}